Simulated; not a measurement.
{"formula": "K2SeF6", "space_group": "P-3m1", "property": "Bader charges", "method": {"name": "r²SCAN, with Bader's analysis of the density", "program": "our DFT code", "known_error": "In our tests on over 100 crystals, our DFT code's and VASP's mean charges of an element differed by 0.01 e in the median, and by about 0.3 e at most, in perchlorates, where our DFT code's match a calculation with all the electrons."}, "notes": ["A Bader charge is not an oxidation state: in a salt it's usually smaller, and in an alloy it also counts how the atoms share the space.", "Our own script averages the atoms' charges, and gives any maximum of the density on a bond between two like atoms of a non-metal or metalloid to those atoms.", "The remaining notes are on the crystal's structure and ground state.", "The gap of a halide in r²SCAN is typically 25 to 35% too narrow, by our tests."], "structure": {"cell": {"a": 5.793, "c": 4.619}, "sites": [["K", "2d", "1/3", "2/3", 0.2899], ["Se", "1a", 0, 0, 0], ["F", "6i", 0.1628, 0.8372, 0.7709]], "relaxed_in": "r²SCAN", "starting_structure": "a calculated one, made by putting other elements into a structure from the Materials Project or the Crystallography Open Database and relaxing it with the learned potential PET-OMat"}, "values": {"mean_charges_e": {"K": 0.91, "Se": 2.31, "F": -0.69}, "mean_basin_volumes_Å3": {"K": 18.6, "Se": 9.5, "F": 14.6}}, "ground_state": {"method": "r²SCAN", "program": "our DFT code", "energy_above_hull_meV_per_atom": 13, "magnetic_order": "none"}, "run_times": {"this_property": ["Our DFT code, r²SCAN single point with Bader charges (9 atoms, 384 k-points): 13 s on 4 vCPUs (AMD EPYC)."]}}